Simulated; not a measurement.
{"formula": "Ca2AlGe3", "space_group": "Pnma", "property": "relaxed structure and formation energy", "method": {"name": "r²SCAN", "program": "dft", "known_error": "On alloys and other crystals with few anions or none in our tests, it missed measured formation enthalpies by 0.05 eV per atom and volumes by 1.5% on average. Its competing phases and elements may have used any of our builds. Put on one zero, their energies agreed within 0.13 meV per atom in nine of ten, but about one magnetic run in fifty ended in another state."}, "notes": ["A learned potential took the relaxation's first steps, and DFT finished it. No distortion of lower symmetry was looked for, except any that an order of spins or orbitals brings, so the crystal may be unstable against one.", "The hull is built from a list of measured and predicted phases of these elements, in the same method. Most of those were relaxed by a learned potential and then loosely by DFT, which in a few left the potential's cell as it was.", "The states at the Fermi level are averaged over about 0.1 eV.", "A label such as Ca1 counts that element's sites, in the structure's order.", "The formation energy is relative to fcc Ca, fcc Al and diamond Ge.", "Our list of phases has no other structure of this formula, so none was compared."], "structure": {"cell": {"a": 7.037, "b": 4.204, "c": 18.535}, "sites": [["Ca", "4c", 0.1551, 0.25, 0.079], ["Ca", "4c", 0.2084, 0.25, 0.3022], ["Al", "4c", 0.4637, 0.25, 0.9411], ["Ge", "4c", 0.1156, 0.25, 0.6873], ["Ge", "4c", 0.2364, 0.25, 0.4653], ["Ge", "4c", 0.4684, 0.25, 0.6912]], "relaxed_in": "r²SCAN", "before_relaxation": {"source": "a calculated one from the Alexandria database", "space_group": "Pnma", "cell": {"a": 7.048, "b": 4.241, "c": 18.595}, "sites": [["Ca", "4c", 0.1609, 0.25, 0.0793], ["Ca", "4c", 0.1999, 0.25, 0.3006], ["Al", "4c", 0.4637, 0.25, 0.9403], ["Ge", "4c", 0.1217, 0.25, 0.6874], ["Ge", "4c", 0.2386, 0.25, 0.4643], ["Ge", "4c", 0.4794, 0.25, 0.6882]]}}, "values": {"formation_energy_eV_per_atom": -0.572, "energy_above_hull_meV_per_atom": 21, "cohesive_energy_eV_per_atom": 3.8, "band_gap_eV": 0.0, "states_at_fermi_level_per_eV_per_atom": 0.18, "unenhanced_sommerfeld_coefficient_mJ_per_K2_per_mol_of_atoms": 0.43, "density_g_per_cm3": 3.94, "volume_Å3_per_atom": 22.85, "magnetic_order": "none", "dimensions_of_bonding": 3, "is_polar": false, "nearest_neighbours_Å": {"Ge–Ge": 2.48, "Al–Ge": 2.57, "Ca–Ge": 3.03}, "neighbours": {"Ca1": "7 Ge at 3.06 to 3.32 Å and 3 Al (1 at 3.35 and 2 at 3.43 Å)", "Ca2": "9 Ge at 3.03 to 3.24 Å and 2 Al at 3.54 Å", "Al": "4 Ge (2 at 2.57, 1 at 2.59 and 1 at 2.61 Å), 2 Al at 3.07 Å and 5 Ca (1 at 3.35, 2 at 3.43 and 2 at 3.54 Å)", "Ge1": "2 Ge at 2.48 Å, 1 Al at 2.61 Å and 6 Ca (2 at 3.11, 2 at 3.24 and 2 at 3.32 Å)", "Ge2": "3 Al (2 at 2.57 and 1 at 2.59 Å) and 4 Ca (1 at 3.03, 1 at 3.06 and 2 at 3.07 Å)", "Ge3": "2 Ge at 2.48 Å (116° apart) and 6 Ca (2 at 3.08, 2 at 3.10 and 2 at 3.19 Å)"}, "shortest_distances_of_other_pairs_Å": {"Ca–Ca": 3.84}, "lowest_mixture_of_other_formulas": [{"formula": "CaAl2Ge2", "space_group": "P-3m1", "share_of_atoms": 0.417, "formation_energy_eV_per_atom": -0.481, "structure_is_from": "the Materials Project"}, {"formula": "CaGe", "space_group": "Cmcm", "share_of_atoms": 0.333, "formation_energy_eV_per_atom": -0.757, "structure_is_from": "the Materials Project"}, {"formula": "CaGe2", "space_group": "R-3m", "share_of_atoms": 0.25, "formation_energy_eV_per_atom": -0.56, "structure_is_from": "the Materials Project"}], "energy_above_that_mixture_meV_per_atom": 21}, "notes_on_the_results": {"notes": ["The relaxed crystal is itself among the listed phases, one from Alexandria.", "No moments survive from a start with parallel spins."]}, "run_times": {"relaxation_and_ground_state": ["The learned potential PET-MAD, first guess at the structure, which DFT may not use (24 atoms): 11 s on 4 vCPUs (Intel Xeon).", "r²SCAN single point, 3 runs (24 atoms): from 32 s (70 k-points, light settings) to 57 s (18 k-points, spin-polarised) on 4 vCPUs, summing to 2.1 min.", "r²SCAN single point (24 atoms, 160 k-points): 19 s on 16 vCPUs (AMD EPYC).", "r²SCAN relaxation (24 atoms, 84 k-points, 5 steps): 4.5 min on 4 vCPUs (AMD EPYC 7R43).", "r²SCAN single point with band energies (24 atoms, 100 k-points, bands at 102 k-points): 2.9 min on 4 vCPUs (Intel Xeon Platinum 8488C).", "Together these used 44 vCPU-minutes."]}}